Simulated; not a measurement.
{"series": "Capture at the levels of Re_Al in α-Al₂O₃", "what_changes": "the charge", "about": "These values are gathered from the members' own records, and the series may have further members that aren't given here. A pair of members is compared in the methods that have both. The methods disagree on it if two put it in opposite orders, each by more than any stated margin, and it's otherwise too close to tell if one is within that margin. Signs are counted likewise. A percentage is null where the mean size is within the margin. Agreement between methods doesn't show that they're right.", "quantities": [{"quantity": "the level above the valence band, in eV", "methods_and_checks": ["DFT, in supercells of 120 to 224 sites, with the screened hybrid HSE06, r²SCAN with 1/ε∞ of exact exchange (DD-r²SCAN), the middle-range hybrid HISS and plain r²SCAN. Each has its own band edges and its own curves, along the line between the two charges' minima. A small v is a vacancy. HSE06's levels passed their lab check, missing 55 measured ones, mostly in Si, Ge and GaN, by 0.13 eV on average (10% of the gap), while HISS's and r²SCAN's failed it. HSE06's differences within a host missed by 0.14 eV, nearly their own mean size, its only three in oxides were about 0.4 eV too shallow, and no gate oxide or silicon nitride was checked."], "members": [{"member": "(+4/+3)", "note": "Its own record has further notes.", "HSE06": 0.53, "DD-r²SCAN": 1.19, "HISS": 0.77, "r²SCAN": 0.02}, {"member": "(+3/+2)", "HSE06": 1.16, "DD-r²SCAN": 1.85, "HISS": 1.47, "r²SCAN": 0.59}, {"member": "(+2/+1)", "HSE06": 1.97, "DD-r²SCAN": 2.69, "HISS": 2.36, "r²SCAN": 1.36}, {"member": "(+1/0)", "HSE06": 4.75, "DD-r²SCAN": 5.8, "HISS": 5.34, "r²SCAN": 4.07}, {"member": "(0/-1)", "note": "Its own record has further notes.", "HSE06": 6.04, "DD-r²SCAN": 7.17, "HISS": 6.76, "r²SCAN": 5.29}, {"member": "(-1/-2)", "HSE06": 7.11, "DD-r²SCAN": 8.33, "HISS": 7.95, "r²SCAN": 6.33}, {"member": "(-3/-4)", "note": "-3 is never the stable charge. Its own record has further notes.", "HSE06": 6.87, "DD-r²SCAN": 8.25, "HISS": 7.66, "r²SCAN": 6.12}], "agreement": {"margin": 0.03, "all methods": {"on_each_member's_sign": {"agree": 6, "disagree": 0}, "on_each_pair's_order": {"agree": 21, "disagree": 0}}, "DD-r²SCAN against HSE06": {"on_each_member's_sign": {"agree": 7, "disagree": 0}, "on_each_pair's_order": {"agree": 21, "disagree": 0}, "mean_difference": 0.979, "mean_absolute_difference_as_percent_of_the_mean_size": 24.1, "mean_absolute_difference_in_changes_between_members_as_percent_of_their_mean_size": 10.3}, "HISS against HSE06": {"on_each_member's_sign": {"agree": 7, "disagree": 0}, "on_each_pair's_order": {"agree": 21, "disagree": 0}, "mean_difference": 0.554, "mean_absolute_difference_as_percent_of_the_mean_size": 13.6, "mean_absolute_difference_in_changes_between_members_as_percent_of_their_mean_size": 8.8}, "r²SCAN against HSE06": {"on_each_member's_sign": {"agree": 6, "disagree": 0}, "on_each_pair's_order": {"agree": 21, "disagree": 0}, "mean_difference": -0.664, "mean_absolute_difference_as_percent_of_the_mean_size": 16.4, "mean_absolute_difference_in_changes_between_members_as_percent_of_their_mean_size": 3.7}}}, {"quantity": "the mean of the two charges' relaxation energies, in eV", "methods_and_checks": ["DFT, in supercells of 120 to 224 sites, with the screened hybrid HSE06, r²SCAN with 1/ε∞ of exact exchange (DD-r²SCAN), the middle-range hybrid HISS and plain r²SCAN. Each has its own band edges and its own curves, along the line between the two charges' minima. A small v is a vacancy. These missed their lab check: 20 in HSE06, mostly in GaN, were too large by 0.17 eV on average (53% of their mean), as an offset and not a factor, though changes within a host were good to 28%."], "members": [{"member": "(+4/+3)", "note": "Its own record has further notes.", "HSE06": 1.1, "DD-r²SCAN": 1.21, "HISS": 1.22, "r²SCAN": 0.96}, {"member": "(+3/+2)", "HSE06": 1.13, "DD-r²SCAN": 1.24, "HISS": 1.25, "r²SCAN": 1.03}, {"member": "(+2/+1)", "HSE06": 1.14, "DD-r²SCAN": 1.22, "HISS": 1.23, "r²SCAN": 1.04}, {"member": "(+1/0)", "HSE06": 1.08, "DD-r²SCAN": 1.14, "HISS": 1.13, "r²SCAN": 1.06}, {"member": "(0/-1)", "note": "Its own record has further notes.", "HSE06": 1.12, "DD-r²SCAN": 1.19, "HISS": 1.16, "r²SCAN": 1.14}, {"member": "(-1/-2)", "HSE06": 1.19, "DD-r²SCAN": 1.23, "HISS": 1.24, "r²SCAN": 1.16}, {"member": "(-3/-4)", "note": "-3 is never the stable charge. Its own record has further notes.", "HSE06": 1.29, "DD-r²SCAN": 1.36, "HISS": 1.35, "r²SCAN": 1.28}], "agreement": {"margin": 0.03, "all methods": {"on_each_member's_sign": {"agree": 7, "disagree": 0}, "on_each_pair's_order": {"agree": 7, "too_close_to_tell": 10}}, "DD-r²SCAN against HSE06": {"on_each_member's_sign": {"agree": 7, "disagree": 0}, "on_each_pair's_order": {"agree": 11, "disagree": 0, "too_close_to_tell": 10}, "mean_difference": 0.0771, "mean_absolute_difference_as_percent_of_the_mean_size": 6.7, "mean_absolute_difference_in_changes_between_members_as_percent_of_their_mean_size": 38.6}, "HISS against HSE06": {"on_each_member's_sign": {"agree": 7, "disagree": 0}, "on_each_pair's_order": {"agree": 10, "disagree": 0, "too_close_to_tell": 11}, "mean_difference": 0.0757, "mean_absolute_difference_as_percent_of_the_mean_size": 6.6, "mean_absolute_difference_in_changes_between_members_as_percent_of_their_mean_size": 50.6}, "r²SCAN against HSE06": {"on_each_member's_sign": {"agree": 7, "disagree": 0}, "on_each_pair's_order": {"agree": 12, "disagree": 0, "too_close_to_tell": 9}, "mean_difference": -0.0543, "mean_absolute_difference_as_percent_of_the_mean_size": 5.2, "mean_absolute_difference_in_changes_between_members_as_percent_of_their_mean_size": 89.2}}}, {"quantity": "the classical barrier to capturing an electron, in eV, where the level is in the gap and the curves give one under 2.5", "methods_and_checks": ["DFT, in supercells of 120 to 224 sites, with the screened hybrid HSE06, r²SCAN with 1/ε∞ of exact exchange (DD-r²SCAN), the middle-range hybrid HISS and plain r²SCAN. Each has its own band edges and its own curves, along the line between the two charges' minima. A small v is a vacancy. These missed their lab check: half of 16 in HSE06 were 0.12 to 2.3 eV where the measured activation energy is under 0.09, so a high one doesn't show that the real capture is slow."], "members": [{"member": "(+4/+3)", "note": "Its own record has further notes. HSE06's is over 2.5."}, {"member": "(+3/+2)", "note": "HSE06's is over 2.5."}, {"member": "(+2/+1)", "note": "HSE06's is over 2.5."}, {"member": "(+1/0)", "note": "HSE06's, DD-r²SCAN's, HISS's and r²SCAN's rest on an extended curve."}, {"member": "(0/-1)", "note": "Its own record has further notes. r²SCAN's rests on an extended curve."}, {"member": "(-1/-2)", "HSE06": 0.01, "DD-r²SCAN": 0.08, "HISS": 0.01, "r²SCAN": 0.02}, {"member": "(-3/-4)", "note": "-3 is never the stable charge. Its own record has further notes.", "HSE06": 0.0, "r²SCAN": 0.02}]}, {"quantity": "the classical barrier to capturing a hole, in eV, where the level is in the gap and the curves give one under 2.5", "methods_and_checks": ["DFT, in supercells of 120 to 224 sites, with the screened hybrid HSE06, r²SCAN with 1/ε∞ of exact exchange (DD-r²SCAN), the middle-range hybrid HISS and plain r²SCAN. Each has its own band edges and its own curves, along the line between the two charges' minima. A small v is a vacancy. These missed their lab check: half of 16 in HSE06 were 0.12 to 2.3 eV where the measured activation energy is under 0.09, so a high one doesn't show that the real capture is slow."], "members": [{"member": "(+4/+3)", "note": "Its own record has further notes.", "HSE06": 0.07, "DD-r²SCAN": 0.0, "HISS": 0.04}, {"member": "(+3/+2)", "note": "HSE06's, DD-r²SCAN's and HISS's rest on an extended curve.", "HSE06": 0.0, "DD-r²SCAN": 0.08, "HISS": 0.01, "r²SCAN": 0.05}, {"member": "(+2/+1)", "r²SCAN": 0.03}, {"member": "(+1/0)", "note": "HSE06's is over 2.5."}, {"member": "(0/-1)", "note": "Its own record has further notes. HSE06's is over 2.5."}, {"member": "(-1/-2)", "note": "HSE06's is over 2.5."}, {"member": "(-3/-4)", "note": "-3 is never the stable charge. Its own record has further notes. HSE06's is over 2.5."}]}]}